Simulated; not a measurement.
{"formula": "Sr2Mn3Sb2O2", "space_group": "I4/mmm", "property": "plasma frequency and Fermi velocity", "method": {"name": "r²SCAN", "program": "The DFT code and BoltzTraP2 26.3.1", "known_error": "In our tests on 28 metals, its plasma frequencies missed the measured ones by 13% in the median and were mostly too high, most of all in the magnets Fe and FeSn, at 1.7 and 2.6 times the measured."}, "notes": ["BoltzTraP2 interpolated the bands from 4840 irreducible k-points. The sums over the Fermi surface are at 300 K, without spin–orbit coupling, averaged over magnetic domains. The plasma frequency is Drude's, unscreened. All electrons are taken to have one mean free path λ, which isn't calculated. Correlations that make electrons heavier are left out.", "These are the figures of the magnetic order that is given, and can change much with that order.", "The remaining notes are on the crystal's structure and ground state.", "r²SCAN can give a metal moments that are too large, or that the real one lacks, and can choose the wrong order.", "r²SCAN's large moments on Mn made several metals' volumes over 5% too large in our tests."], "caution": "Some of these results are doubtful; see the notes after them.", "values": {"plasma_frequency_eV": 1.22, "rms_fermi_velocity_1e5_m_per_s": 2.15, "resistivity_times_mean_free_path_1e-16_ohm_m2": 94.4, "lowest_plasma_frequency_eV": 0.19, "highest_plasma_frequency_eV": 1.49, "resistivity_times_mean_free_path_along_best_axis_1e-16_ohm_m2": 64.1, "resistivity_times_mean_free_path_along_worst_axis_1e-16_ohm_m2": null}, "structure": {"cell": {"a": 4.228, "c": 20.055}, "sites": [["Sr", "4e", 0, 0, 0.4199], ["Mn", "2a", 0, 0, 0], ["Mn", "4d", 0, 0.5, 0.25], ["Sb", "4e", 0, 0, 0.1648], ["O", "4c", 0, 0.5, 0]], "relaxed_in": "r²SCAN", "starting_structure": "a calculated one from the Materials Project"}, "ground_state": {"method": "r²SCAN", "program": "dft", "energy_above_hull_meV_per_atom": 0, "magnetic_order": "antiferromagnetic"}, "notes_on_the_results": {"notes": ["The plasma frequency is 1.49 eV in the ab plane and 0.19 along c, with a root mean square of 1.22.", "The resistivity times λ is 64.1 × 10⁻¹⁶ Ω m² in the ab plane and 1700 along c, with a harmonic mean of 94.4. A product of over 999 isn't given as a value, since it is only rough, and the k-mesh's noise can make it far too low.", "A plasma frequency under 0.2 eV may be mostly the k-mesh's noise.", "In this method it has few carriers, whose number rests on a slight overlap of the bands, so these figures are only rough.", "The remaining notes are on the crystal's structure and ground state.", "In its magnetic order, a distortion strains the crystal by up to 0.3% and shifts atoms by up to 0.01 Å, which is averaged out in the structure that is given."]}, "run_times": {"this_property": ["r²SCAN single point with band energies, 23 runs (18 atoms, 252 k-points, spin-polarised): from 30 s (bands at 55 k-points) to 2.8 min (bands at 320 k-points) on 16 vCPUs, summing to 31 min.", "BoltzTraP2, band interpolation and Boltzmann transport, 5 runs (18 atoms, 10 bands): from 3 s (55 irreducible k-points) to 28 s (1,904 irreducible k-points) on 4 vCPUs (AMD EPYC), summing to 45 s.", "BoltzTraP2, band interpolation and Boltzmann transport (18 atoms, 10 bands, 4,840 irreducible k-points): 94 s on 32 vCPUs (AMD EPYC).", "Together these used 9.2 vCPU-hours."]}}